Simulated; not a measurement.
{"formula": "LuAg2ScO4", "space_group": "P-3m1", "property": "orbital make-up of the electronic states", "method": {"name": "r²SCAN, with Löwdin's projections of the states", "program": "our DFT code", "known_error": "In our tests on 61 crystals, our DFT code and VASP agreed within 0.05 eV on a centre and 1 point on a share nine times in ten, but another choice of orbitals often changes a share by 10 to 60% of itself, and typically moves a centre by 0.1 eV, or by 0.3 for an early metal's d and 0.7 for a metal's p."}, "notes": ["Our DFT code projects the states on free atoms' orbitals, made orthogonal by Löwdin's method, and our own script averages over energy, so counts and shares are approximate.", "A shell's centre is the mean energy of the middle 80% of its filled states, over all its element's atoms, and its marks are the means around their 10% and 90% points. Its count includes its share of the bonds, so a formally empty shell has one too.", "What a shell has below the lowest energy that is counted, as in the 2s bands of N, O and F, is left out, so its count can be short.", "Energies are from the valence-band top, and states are counted down to −12 eV. A shell may have gaps between its marks, so its centre is a mean and needn't be a level. Weight in a distant band can pull a mark far out, and the centre too.", "The shares of the highest filled and the lowest empty state are means over any states that are degenerate with them. Those within 0.3 eV can differ, since a flatter band nearby can outweigh that state.", "The d shells of Lu and Sc are wide enough to take in part of the neighbours' states, so their weight in the filled states can be too high.", "r²SCAN puts Lu's filled 4f levels too high, so their centre is too shallow.", "These states are calculated without spin–orbit coupling, which would split Lu 4f.", "The remaining notes are on the crystal's structure and ground state.", "r²SCAN puts Cu's and Ag's filled d levels too high, so such a compound's gap is typically 0.8 to 1.5 eV too narrow, and can close."], "caution": "Some of these results are doubtful; see the notes after them.", "values": {"filled_shells": {"Ag 4d": {"electrons_per_atom": 9.7, "centre_eV": -2.72, "lower_mark_eV": -4.3, "upper_mark_eV": -1.0}, "Lu 5d": {"electrons_per_atom": 1.3, "centre_eV": -3.31, "lower_mark_eV": -5.0, "upper_mark_eV": -1.3}, "Lu 4f": {"electrons_per_atom": 14.0, "centre_eV": -2.02, "lower_mark_eV": -2.6, "upper_mark_eV": -1.5}, "Sc 3d": {"electrons_per_atom": 1.2, "centre_eV": -3.13, "lower_mark_eV": -4.8, "upper_mark_eV": -1.3}, "O 2p": {"electrons_per_atom": 5.0, "centre_eV": -2.85, "lower_mark_eV": -4.7, "upper_mark_eV": -0.9}}, "shares_within_0.3_eV_of_the_valence_band_top_percent": {"Ag 4d": 49, "O 2p": 33, "Lu 4f": 2, "Sc 3d": 1, "Lu 5d": 1, "the rest": 13}, "shares_within_0.3_eV_of_the_conduction_band_bottom_percent": {"Ag 4d": 20, "O 2p": 15, "Sc 3d": 3, "Lu 5d": 1, "the rest": 62}, "shares_of_the_highest_filled_state_percent": {"Ag 4d": 51, "O 2p": 33, "Lu 4f": 2, "the rest": 13}, "shares_of_the_lowest_empty_state_percent": {"Ag 4d": 21, "O 2p": 11, "Sc 3d": 3, "Lu 5d": 1, "the rest": 64}}, "structure": {"cell": {"a": 3.302, "c": 12.443}, "sites": [["Ag", "2d", "1/3", "2/3", 0.2545], ["Lu", "1a", 0, 0, 0], ["Sc", "1b", 0, 0, 0.5], ["O", "2d", "1/3", "2/3", 0.0879], ["O", "2d", "1/3", "2/3", 0.4209]], "relaxed_in": "r²SCAN", "starting_structure": "a calculated one from the Open Quantum Materials Database"}, "ground_state": {"method": "r²SCAN", "program": "our DFT code", "energy_above_hull_meV_per_atom": 18, "magnetic_order": "none"}, "notes_on_the_results": {"notes": ["The rest of the states lies in shells that aren't named, such as most elements' outer s, or in no orbital, as between the atoms. At the conduction-band bottom it is so large that the named shells are a poor description. Most metals' empty p shells aren't projected on, so their neighbours' counts and shares take in part of that weight."]}, "run_times": {"this_property": ["Our DFT code, r²SCAN single point with density of states (8 atoms, 243 k-points, 1,805-point k-mesh for the density of states): 11 s on 16 vCPUs (Intel Xeon)."]}}